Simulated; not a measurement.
{"formula": "Ni3Rh4", "space_group": "Cm", "property": "magnetic moments under pressure", "method": {"name": "r²SCAN, from cells of slightly less and more volume with the shape and atoms relaxed, at 0 K", "program": "dft", "known_error": "In our tests of r²SCAN on three strongly magnetic metals, the net moment's fall with pressure was within 12% of the measured one in two of them, but three times too small in YFe₂, and in 29 crystals whose d ln m/d ln V was 1 or more, another meta-GGA found no magnetic order in half, and typically differed by a factor of two in the rest."}, "notes": ["The remaining notes are on the crystal's structure and ground state.", "r²SCAN can give a metal moments that are too large, or that the real one lacks, and can choose the wrong order."], "structure": {"cell": {"a": 8.302, "b": 3.674, "c": 5.827, "beta": 97.94}, "sites": [["Ni", "2a", 0, 0, 0], ["Ni", "2a", 0.1394, 0, 0.4154], ["Ni", "2a", 0.4283, 0, 0.2707], ["Rh", "2a", 0.2849, 0, 0.8486], ["Rh", "2a", 0.5684, 0, 0.7013], ["Rh", "2a", 0.7121, 0, 0.1397], ["Rh", "2a", 0.8576, 0, 0.5568]], "relaxed_in": "r²SCAN", "starting_structure": "a calculated one from the Alexandria database"}, "values": {"log_moment_slope_with_log_volume": 2.94, "hydrostatic_bulk_modulus_GPa": 233}, "ground_state": {"method": "r²SCAN", "program": "dft", "energy_above_hull_meV_per_atom": 31, "magnetic_order": "ferromagnetic"}, "notes_on_the_results": {"notes": ["With 2% less and more volume (steps of 0.02 in ln V), and the shape and atoms relaxed, in the same magnetic order, the pressure changes by +4.93 and −4.39 GPa, which is a bulk modulus of 233 GPa. Each 1% of volume changes a by 0.32%, b by 0.33% and c by 0.36%, and the angles too.", "The integral of the spin density's size, which is 0.74 μB per atom, changes by −5.33% when squeezed and by +6.42% when stretched, so d ln m/d ln V is 2.94. The net moment changes by −0.238 and +0.290 μB per formula unit."]}, "run_times": {"this_property": ["r²SCAN relaxation in a fixed cell, 7 runs (7 atoms, 980 k-points, spin-polarised): from 29 s (1 step) to 80 s (3 steps) on 16 vCPUs, summing to 6.0 min."]}}